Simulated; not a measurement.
{"formula": "LaCrPoO6", "space_group": "P-31c", "property": "magnetocrystalline anisotropy and orbital moments", "method": {"name": "r²SCAN with spin–orbit coupling, in the projected form, by second variation", "program": "dft", "known_error": "On insulators with first-row d³ or high-spin d⁵ ions in our tests, it missed the measured anisotropy by up to 0.35 meV per magnetic atom. On eight of those in the DFT code, second variation missed by up to 0.13 meV, which was half of that crystal's measured value, and gave the wrong sign for one with a tiny anisotropy. r²SCAN has no unique form for spins that can tilt. On 60 random magnets with small cells, in the DFT code but with older PAW data and coarser k-meshes, the spin–orbit part in its multicollinear form, which we trust less, differed from the projected form's by a median of 21%, and had the other sign for 6. In the projected form, second variation came within 10% of self-consistent runs for 56 of the 58 of those that had both."}, "notes": ["These values belong to the calculated collinear order, which may well not be the real one, and another order would have others.", "With so heavy an element, second variation can be a third off a self-consistent result.", "The anisotropy is for 0 K, and includes the dipolar energy. We haven't tested the orbital moments against measurements.", "The remaining notes are on the crystal's structure and ground state.", "Nearly all the compounds of Po from which the hull is built are copies of like elements' compounds, so a missing competing phase is likelier than usual.", "r²SCAN can choose the wrong magnetic order, or give one to a crystal that really has none."], "caution": "The crystal's structure or ground state is in some doubt; see the notes after the results.", "values": {"anisotropy_constant_MJ_per_m3": 0.16, "anisotropy_energy_meV_per_magnetic_atom": 0.13, "easy_axis": "[0.19 0 1]", "hard_axis": "[1 0 −0.05]", "direction_is_clear_of_the_known_error": false, "orbital_moments_μB": {"spins along [0.19 0 1]": {"Cr": -0.028}, "spins along [120]": {"Cr": -0.031}}}, "structure": {"cell": {"a": 5.303, "c": 10.411}, "sites": [["La", "2b", 0, 0, 0], ["Cr", "2c", "1/3", "2/3", 0.25], ["Po", "2d", "2/3", "1/3", 0.25], ["O", "12i", -0.0174, 0.3584, 0.6434]], "relaxed_in": "r²SCAN", "starting_structure": "a guess, made by putting other elements into another crystal's structure, with its cell estimated from like compounds, by learned potentials and a fit to DFT's volumes"}, "ground_state": {"method": "r²SCAN", "program": "dft", "energy_above_hull_meV_per_atom": 137, "magnetic_order": "antiferromagnetic"}, "notes_on_the_results": {"notes": ["In the calculated order, spins are opposed in 2/3 of the Cr–Cr pairs at 5.30 Å and in 2/3 at 6.04 Å. The real crystal's pattern can be another.", "Spin–orbit coupling is added to the collinear state by second variation. In r²SCAN the spin moments within atomic spheres are Cr ±2.14 μB. Without spin–orbit coupling, and on a rough k-mesh, the gap is about 0.9 eV.", "The easiest direction comes out as [0.19 0 1]. Spins along [120] cost 0.127 meV per magnetic atom more, and along [1 0 −0.05], the hardest, 0.175. The barrier between the first two is K = 0.161 MJ/m³. In our tests on insulators semilocal functionals have missed by as much as this K, so which direction is easiest is in some doubt. The order has less symmetry than the crystal, and this is for the domain whose spins are reversed by the shortest step along [110] and kept by that along a.", "In meV per magnetic atom, the energy along [120] less that along [0.19 0 1] is made of +0.120 from spin–orbit coupling in second variation and +0.008 from the dipolar fields between the atoms (without a sample's shape). Half the change in each element's spin–orbit energy is La −0.010, Cr +0.051, Po +0.093, O +0.000. That splits what two elements cause together equally between them, and would add up to the first part if second order were exact.", "Orbital moments are means over a site's atoms, projected on orthogonalised (Löwdin) atomic orbitals, in second variation, and positive where parallel to the atom's spin.", "The dipolar part is summed over the spin density of the run without spin–orbit coupling. It leaves out each atom's field on itself, taking an atom to be all the points that lie nearest to it. With touching spheres as the atoms, it would be +0.009 meV per magnetic atom, in place of +0.008.", "In its projected form, r²SCAN sees the spin density only along the direction that is being tested, so a tilt of the spins away from that direction has no exchange field.", "The finest k-mesh has 360 points, with a smearing of 0.05 eV. The directions are compared by their free energies at that smearing. The PAW data and the cutoff, of 594 eV, are the defaults of the DFT code.", "The remaining notes are on the crystal's structure and ground state.", "A non-collinear magnetic order, of which none was calculated, is likely to be lower.", "The ground state's band edges weren't searched for again with spin–orbit coupling, so its gap with that may be too wide.", "Without a U, the gap in r²SCAN of a compound with moments on an open d shell can be several times too narrow."]}, "run_times": {"this_property": ["r²SCAN single point (36 atoms, 45 k-points, spin-polarised): 22 s on 8 vCPUs (Intel Xeon).", "NumPy and SciPy, dipolar sum over the spin density: 18 s on 8 vCPUs (Intel Xeon).", "r²SCAN single point with force-theorem magnetic anisotropy, continued from the converged state (36 atoms, 45 k-points, 360-point k-mesh for the non-self-consistent bands, spin-polarised): 6.5 min on 8 vCPUs (Intel Xeon).", "Together these used 57 vCPU-minutes."]}}